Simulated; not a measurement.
{"formula": "Ag3NbS4", "space_group": "Pmn2_1", "property": "elastic stiffness", "method": {"name": "r²SCAN, from the stresses under strains of about 1% with the atoms relaxed, at 0 K", "program": "dft", "known_error": "In our tests of r²SCAN on semiconductors and insulators without moments, the bulk modulus was typically 6% from the measured one (167 crystals), and the shear modulus 4%, mostly too high (57)."}, "notes": ["The constants are the independent ones, in Voigt's notation, with x along a and y in the plane of a and b.", "The first three moduli are a polycrystal's, as Hill's means of Reuss's and Voigt's bounds, and they give the sound speeds and the Debye temperature. The hydrostatic bulk modulus is a single crystal's, in the limit of zero pressure. The minimum conductivity is Cahill's estimate of what vibrations alone would carry in the same solid fully disordered, at high temperature, and isn't the crystal's.", "An elastically stable crystal can still have unstable vibrations.", "The remaining notes are on the crystal's structure and ground state.", "r²SCAN puts Cu's and Ag's filled d levels too high, so such a compound's gap is typically 0.6 to 1.1 eV too narrow, and can close."], "values": {"bulk_modulus_GPa": 53.1, "shear_modulus_GPa": 9.5, "young_modulus_GPa": 26.8, "poisson_ratio": 0.42, "elastically_stable": true, "elastic_constants_GPa": {"C11": 58.7, "C12": 43.0, "C13": 49.3, "C22": 60.1, "C23": 50.6, "C33": 91.1, "C44": 9.5, "C55": 8.8, "C66": 8.0}, "density_g_per_cm3": 4.83, "hydrostatic_bulk_modulus_GPa": 51.2, "bulk_modulus_bounds_GPa": [51.2, 55.1], "shear_modulus_bounds_GPa": [9.2, 9.7], "universal_anisotropy_index": 0.35, "bulk_over_shear_modulus": 5.6, "young_moduli_along_x_y_z_GPa": [24.4, 24.4, 42.4], "linear_compressibilities_along_x_y_z_per_TPa": [9.91, 9.06, 0.58], "longitudinal_sound_speed_km_per_s": 3.69, "transverse_sound_speed_km_per_s": 1.4, "mean_sound_speed_km_per_s": 1.59, "debye_temperature_K": 165, "minimum_lattice_thermal_conductivity_W_per_m_K": 0.44}, "structure": {"cell": {"a": 7.915, "b": 6.957, "c": 6.803}, "sites": [["Ag", "2a", 0, 0.1535, 0], ["Ag", "4b", 0.2488, 0.3236, 0.4932], ["Nb", "2a", 0, 0.8235, 0.5136], ["S", "2a", 0, 0.1332, 0.6298], ["S", "2a", 0, 0.8257, 0.178], ["S", "4b", 0.2388, 0.6675, 0.6244]], "relaxed_in": "r²SCAN", "starting_structure": "a calculated one from the Open Quantum Materials Database"}, "ground_state": {"method": "r²SCAN", "program": "dft", "energy_above_hull_meV_per_atom": 9, "magnetic_order": "none"}, "notes_on_the_results": {"notes": ["The remaining notes are on the crystal's structure and ground state.", "The crystal lies 9 meV per atom above another structure of this formula, one built by analogy with a form of Cu₃NbS₄, in space group P-43m."]}, "run_times": {"this_property": ["r²SCAN relaxation in a fixed cell for the elastic constants, 7 runs (16 atoms, 54 k-points): from 12 s to 53 s (both of those: 5 steps) on 16 vCPUs, summing to 4.0 min."]}}